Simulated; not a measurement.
{"formula": "Y2AgGa", "space_group": "Fm-3m", "property": "orbital make-up of the electronic states", "method": {"name": "r²SCAN, with Löwdin's projections of the states", "program": "our DFT code", "known_error": "In our tests on 61 crystals, our DFT code and VASP agreed within 0.05 eV on a centre and 1 point on a share nine times in ten, but another choice of orbitals often changes a share by 10 to 60% of itself, and typically moves a centre by 0.1 eV, or by 0.3 for an early metal's d and 0.7 for a metal's p."}, "notes": ["Our DFT code projects the states on free atoms' orbitals, made orthogonal by Löwdin's method, and our own script averages over energy, so counts and shares are approximate.", "A shell's centre is the mean energy of the middle 80% of its filled states, over all its element's atoms, and its marks are the means around their 10% and 90% points. Its count includes its share of the bonds, so a formally empty shell has one too.", "Energies are from the Fermi level, and states are counted down to −12 eV, or −17 for Y 4d, Ga 4s and Ga 4p. A shell may have gaps between its marks, so its centre is a mean and needn't be a level. Weight in a distant band can pull a mark far out, and the centre too.", "Densities of states are of both spins, and are converged to about 5%, except beside narrow peaks and in dips. Those at the Fermi level are averaged over about 0.1 eV, so beside a steep edge they take in its tail.", "The rest of the states lies in shells that aren't named, such as most elements' outer s, or in no orbital, as between the atoms. Most metals' empty p shells aren't projected on, so their neighbours' counts and shares take in part of that weight.", "The d shell of Y is wide enough to take in part of the neighbours' states, so its weight in the filled states and at the Fermi level can be too high."], "structure": {"cell": {"a": 7.212}, "sites": [["Y", "8c", 0.25, 0.25, 0.25], ["Ag", "4a", 0, 0, 0], ["Ga", "4b", 0.5, 0.5, 0.5]], "relaxed_in": "r²SCAN", "starting_structure": "a calculated one from the Alexandria database"}, "values": {"filled_shells": {"Y 4d": {"electrons_per_atom": 2.0, "centre_eV": -2.15, "lower_mark_eV": -5.7, "upper_mark_eV": -0.4}, "Ag 4d": {"electrons_per_atom": 9.7, "centre_eV": -5.32, "lower_mark_eV": -5.5, "upper_mark_eV": -4.9}, "Ga 4s": {"electrons_per_atom": 1.2, "centre_eV": -6.33, "lower_mark_eV": -7.2, "upper_mark_eV": -3.7}, "Ga 4p": {"electrons_per_atom": 2.7, "centre_eV": -1.81, "lower_mark_eV": -4.3, "upper_mark_eV": -0.6}}, "states_at_the_fermi_level_per_eV_per_atom": 0.57, "mean_states_per_eV_per_atom_in_ranges_from_the_fermi_level": {"−1.5 to 0 eV": 0.59, "−0.3 to 0 eV": 0.32, "0 to 0.3 eV": 0.92, "0 to 1.5 eV": 0.83}, "shares_at_the_fermi_level_percent": {"Y 4d": 80, "Ga 4p": 5, "Ag 4d": 3, "Ga 4s": 1, "the rest": 10}, "states_at_the_fermi_level_per_eV_per_atom_of_its_element": {"Y 4d": 0.91, "Ag 4d": 0.064, "Ga 4s": 0.034, "Ga 4p": 0.12}}, "ground_state": {"method": "r²SCAN", "program": "our DFT code", "energy_above_hull_meV_per_atom": 22, "magnetic_order": "none"}, "notes_on_the_results": {"notes": ["Within 1.5 eV of the Fermi level the density of states, per eV and atom and averaged over about 0.1 eV, is highest (1.29) at +1.20 eV. Within 1.5 eV of the Fermi level it is lowest (0.25) at −0.20 eV."]}, "run_times": {"this_property": ["Our DFT code, r²SCAN single point with density of states (4 atoms, 9×9×9 k-mesh, 16×16×16 k-mesh for the density of states): 15 s on 4 vCPUs (AMD EPYC)."]}}